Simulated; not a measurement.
{"formula": "Ag2InGaSe4", "space_group": "I-4", "property": "point defect", "of": {"defect": "Sr on Ag's site", "site": ["Ag", "2c", 0, 0.5, 0.25]}, "method": {"name": "r²SCAN+rVV10 supercell at one k-point, searched from several starting structures in PBEsol, corrected for its size, and set against HSE06's band edges", "program": "VASP 6.6.1, with our DFT code for the band edges and the permittivity, and pydefect 0.10.1 for the correction"}, "notes": ["Charges from +1 to −1 were calculated, in a supercell of 48 atoms whose images lie 11.1 Å apart. There, at one mean-value k-point, away from Γ, VASP relaxed eleven defect structures with PBEsol, and then, with r²SCAN+rVV10, the best at each charge that the defect held. A relaxation stops, often at its first step in the second functional, once it is predicted to gain under 4 meV more in the first or 8 meV in the second, and that gain is counted. One that runs out of steps may have up to 50 meV left. The size correction (after Kumagai and Oba) uses a static permittivity of 10.7 to 11.0 by axis. Of two sites it is on the one that is lowest at a charge of +1, by 0.16 eV in PBEsol. Its other charges were started only there, and on another site its levels may differ.", "Only the nearest neighbours are listed, so longer bonds may be left out.", "The remaining notes are on the crystal's structure and ground state.", "r²SCAN+rVV10 puts Cu's and Ag's filled d levels too high, so such a compound's gap is typically 0.6 to 1.1 eV too narrow, and can close."], "caution": "Some of these results are doubtful; see the notes after them.", "values": {"stable_charges": null, "transition_levels": null, "formation_energy_with_fermi_level_at_valence_band_top_eV": null, "formation_energy_with_fermi_level_in_mid_gap_eV": null}, "structure": {"cell": {"a": 6.048, "c": 11.377}, "sites": [["Ag", "2a", 0, 0, 0], ["Ag", "2c", 0, 0.5, 0.25], ["In", "2b", 0, 0, 0.5], ["Ga", "2d", 0, 0.5, 0.75], ["Se", "8g", 0.2316, 0.2643, 0.6312]], "relaxed_in": "r²SCAN+rVV10", "starting_structure": "a calculated one from the Materials Project"}, "ground_state": {"method": "r²SCAN+rVV10", "program": "our DFT code", "energy_above_hull_meV_per_atom": 1, "magnetic_order": "none"}, "notes_on_the_results": {"notes": ["The band edges are HSE06's, by our DFT code, 1.2 eV apart. Aligned by the mean electrostatic potential, HSE06's valence-band top lies 0.35 eV below r²SCAN+rVV10's, and its conduction-band bottom 0.25 eV above r²SCAN+rVV10's, whose gap is 0.58 eV with the supercell's settings. Unless it is said below, a deep level stays put while those edges move, so its depth changes by that edge's shift.", "The defect's levels aren't settled, since at a charge of −1 the whole cell rearranged. Started from the same rearrangement, the perfect supercell gains nothing that matters in PBEsol, so the rearrangement is the defect's own, and reaches too far for this cell.", "The study goes on without counting those runs of the defect, so none of the numbers below is settled. That leaves no calculated state at a charge of −1, though one there may be stable. It may lie far lower, so any formation energy below may be far too high, and any charge beyond those that were calculated is a guess. As the Fermi level rises through the gap, the defect's charge goes from +1 to 0. (+1/0) is shallow: no deeper state of its electron was found, and a hydrogen-like model with a calculated band mass of 0.1 free-electron masses binds it by roughly 0.012 eV.", "At a charge of +1, it has 4 Se at 2.93 Å, where Ag had 4 Se at 2.65 Å.", "Formation energy, not settled: 1.14 eV with the Fermi level in mid-gap (0.55 eV at the valence-band top and 1.72 eV at the conduction-band bottom), under the conditions of growth that favour the defect most, with chemical potentials, counted from the elements at 0 K, of −4.49 eV for Sr and 0.00 eV for Ag, in equilibrium with elemental Ag, solid AgGaSe₂ from the Materials Project and solid SrGa₂Se₄ from the Materials Project.", "At a charge of −1 at least one starting structure didn't settle, or rearranged the whole cell, and is left out. At a charge of −1 the extra electrons spread widely from each of the search's usual starting structures that settled in PBEsol, whose conduction band lies too low. So four distorted starting structures were relaxed again at a k-point where that band lies 0.52 eV higher. The lowest structure that kept those electrons localised is the best at that charge back at the usual k-point, but its distortion reaches too far for this cell. A DX centre isn't ruled out.", "These further numbers aren't settled. A state at a charge of −1 isn't counted, since the whole cell rearranged. If it is counted, then by r²SCAN+rVV10's own states, at +1 and −1, the uncounted state at a charge of −1 misses being stable by 0.82 eV."], "on_the_method": {"known_error": "Twenty donors' levels were 0.15 eV from measured ones on average, but the seven deeper than 0.1 eV were 0.4 off and the worst 1.4; formation energies were 0.5 eV off for Schottky and Frenkel pairs, nearly all in halides, and a like calculation of neutral oxygen vacancies was 0.8 eV off."}}, "run_times": {"this_property": ["Our DFT code, r²SCAN single point, 2 runs (8 atoms): 7 s (4×4×4 k-mesh) and 19 s (200 k-points) on 4 vCPUs (AMD EPYC).", "Our DFT code, r²SCAN single point with band energies, 2 runs (8 atoms, 5×5×5 k-mesh): 12 s (bands at 3 k-points) and 23 s (bands at 97 k-points) on 4 vCPUs (AMD EPYC).", "Our DFT code, HSE06 single point (8 atoms, 75 k-points): 30 s on 16 vCPUs (AMD EPYC).", "Our DFT code, r²SCAN single point with band energies (8 atoms, 5×5×5 k-mesh, bands at 4 k-points): 10 s on 4 vCPUs (AMD EPYC).", "Our DFT code, r²SCAN DFPT Γ-point phonons, permittivity and Born charges with their ground state (8 atoms, 200 k-points, further k-points of its own for the field's response): 5.1 min on 4 vCPUs (Intel Xeon 6975P-C).", "pydefect, finite-size charge corrections, 13 runs: 1 to 3 s each on 4 vCPUs, summing to 26 s.", "Its runs, timed or not, include those on the perfect crystal, and any on an element, but not those behind its hull of competing phases."]}}